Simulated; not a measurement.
{"material": "amorphous Si₀.₈Ca₀.₂O₁.₃₁N₀.₃₃ on GaN", "family": "amorphous insulators on GaN and silicon carbide", "design": {"channel": "GaN", "host": "Si", "guest": "Ca", "share": 0.2, "nitrogen": 0.2}, "what": "one periodic stack of amorphous Si₀.₈Ca₀.₂O₁.₃₁N₀.₃₃ and GaN(0001), with two interfaces", "formula": "Ca10Ga120H18N138O72Si40", "method": "Quenched from the melt with the learned potential PET-MAD, and partly relaxed in r²SCAN with the channel's inner planes held. The barriers use this stack's line-up, HSE06 edges for the channel, and dielectric-dependent PBE0 edges for the vibrating glass. The channel is two mirrored halves, whose backs are capped with hydrogen and face each other across a gap.", "check_against_measurements": {"summary": "Barriers for holes were compared with 18 photoemission values from three groups, mostly of simple oxides on GaN. A change of insulator within one group's values was 0.63 eV off, against 1.03 eV for predicting no change, but among the metal oxides alone it was hardly better than predicting no change. Barriers for electrons failed the same check (1.6 eV off, no better than no change), and oxynitrides, the interface's own dipole and the other properties are unchecked.", "properties": {"barrier for holes": {"bar": "missed, with an error in a change of 0.63 eV, where 0.5 was allowed and predicting no change gives 1.03", "least_change_taken_as_resolved": "0.65 eV"}}, "failed": {"barrier for electrons": "an error in a change of 1.63 eV, against a bar of 0.50 and 1.60 for predicting no change"}}, "known_limit": "Against 12 measured cases on GaN and SiC, ten of this method's conduction edges were within about 0.8 eV, as often high as low. MgO's was about 3 eV too low, and that of an oxide of Al and Ti 1.5 eV too high. So a change in the barrier for electrons between insulators was no better than predicting none.", "caveats": ["By our own rule, a cell is partly crystallised if its cations' strongest Bragg peak is over half a perfect crystal's. Glassy ones have 0.15 to 0.4 of it, and some lie between.", "The hybrid's gaps of these glasses can miss those of real films by about 2 eV either way. Silica's is 9.9 eV against a measured 8.9 (Afanas'ev and Stesmans, 2000), and MgO's barriers on GaN are 2.3 eV for holes and 0.1 for electrons, against a measured 1.2 and 2.8 (Supardan and colleagues, 2019)."], "against_photoemission": "This very pair wasn't compared. In the check's SiO₂ on GaN, the barrier for holes is within 0.1 eV of the median of 2 series of measurements (whose values span 1.2 eV). Nitrogen moves the valence edge, and this design may miss by another amount.", "quench_ps": 13.8, "partly_crystallised": false, "strongest_bragg_peak_of_the_cations": 0.167, "barriers_ev": {"electrons": 3.037, "holes": 0.684}, "r2scan_gap_at_one_k_point_ev": 0.925, "largest_force_left_ev_angstrom": 0.078, "structure_from_learned_potential": {"lattice_angstrom": [[9.567, 5.524, 0.0], [-9.567, 5.524, 0.0], [0.0, 0.0, 48.809]], "sites_fractional": [["Ga", 0.9974, 0.498, 0.5685], ["Ga", 0.1688, 0.8304, 0.577], ["Ga", 0.003, 0.996, 0.577], ["Ga", 0.1997, 0.3483, 0.5798], ["Ga", 0.3298, 0.6746, 0.5697], ["Ga", 0.3342, 0.1664, 0.5775], ["Ga", 0.4941, 0.5011, 0.5771], ["Ga", 0.6617, 0.8351, 0.5736], ["Ga", 0.4969, 0.0044, 0.5743], ["Ga", 0.6689, 0.3358, 0.5738], ["Ga", 0.8233, 0.6663, 0.5762], ["Ga", 0.8378, 0.1683, 0.569], ["N", 0.1599, 0.6636, 0.5598], ["N", 0.3324, 0.003, 0.5609], ["N", 0.1673, 0.1688, 0.5644], ["N", 0.334, 0.5124, 0.5591], ["N", 0.4971, 0.8398, 0.5607], ["N", 0.5011, 0.3343, 0.5629], ["N", 0.6588, 0.6683, 0.5614], ["N", 0.8368, 0.0, 0.5624], ["N", 0.6698, 0.1667, 0.5607], ["N", 0.8334, 0.5033, 0.5615], ["N", 0.9984, 0.8274, 0.563], ["N", 0.0107, 0.3352, 0.565], ["Ga", 0.1671, 0.6685, 0.52], ["Ga", 0.3328, 0.0008, 0.5218], ["Ga", 0.1673, 0.1669, 0.5232], ["Ga", 0.3337, 0.5006, 0.5206], ["Ga", 0.5001, 0.8347, 0.5207], ["Ga", 0.4986, 0.3329, 0.5225], ["Ga", 0.6646, 0.6656, 0.5218], ["Ga", 0.8345, 0.9982, 0.5213], ["Ga", 0.6652, 0.1662, 0.5207], ["Ga", 0.8317, 0.5011, 0.5209], ["Ga", 0.0002, 0.832, 0.5226], ["Ga", 0.004, 0.3339, 0.5212], ["N", 0.0, 0.5, 0.5085], ["N", 0.1667, 0.8333, 0.5085], ["N", 0.0, 0.0, 0.5085], ["N", 0.1667, 0.3333, 0.5085], ["N", 0.3333, 0.6667, 0.5085], ["N", 0.3333, 0.1667, 0.5085], ["N", 0.5, 0.5, 0.5085], ["N", 0.6667, 0.8333, 0.5085], ["N", 0.5, 0.0, 0.5085], ["N", 0.6667, 0.3333, 0.5085], ["N", 0.8333, 0.6667, 0.5085], ["N", 0.8333, 0.1667, 0.5085], ["Ga", 0.0, 0.5, 0.4684], ["Ga", 0.1667, 0.8333, 0.4684], ["Ga", 0.0, 0.0, 0.4684], ["Ga", 0.1667, 0.3333, 0.4684], ["Ga", 0.3333, 0.6667, 0.4684], ["Ga", 0.3333, 0.1667, 0.4684], ["Ga", 0.5, 0.5, 0.4684], ["Ga", 0.6667, 0.8333, 0.4684], ["Ga", 0.5, 0.0, 0.4684], ["Ga", 0.6667, 0.3333, 0.4684], ["Ga", 0.8333, 0.6667, 0.4684], ["Ga", 0.8333, 0.1667, 0.4684], ["N", 0.1667, 0.6667, 0.4553], ["N", 0.3333, 1.0, 0.4553], ["N", 0.1667, 0.1667, 0.4553], ["N", 0.3333, 0.5, 0.4553], ["N", 0.5, 0.8333, 0.4553], ["N", 0.5, 0.3333, 0.4553], ["N", 0.6667, 0.6667, 0.4553], ["N", 0.8333, 1.0, 0.4553], ["N", 0.6667, 0.1667, 0.4553], ["N", 0.8333, 0.5, 0.4553], ["N", 0.0, 0.8333, 0.4553], ["N", 1.0, 0.3333, 0.4553], ["Ga", 0.1667, 0.6667, 0.4152], ["Ga", 0.3333, 1.0, 0.4152], ["Ga", 0.1667, 0.1667, 0.4152], ["Ga", 0.3333, 0.5, 0.4152], ["Ga", 0.5, 0.8333, 0.4152], ["Ga", 0.5, 0.3333, 0.4152], ["Ga", 0.6667, 0.6667, 0.4152], ["Ga", 0.8333, 1.0, 0.4152], ["Ga", 0.6667, 0.1667, 0.4152], ["Ga", 0.8333, 0.5, 0.4152], ["Ga", 0.0, 0.8333, 0.4152], ["Ga", 1.0, 0.3333, 0.4152], ["N", 0.0, 0.5, 0.4021], ["N", 0.1667, 0.8333, 0.4021], ["N", 0.0, 0.0, 0.4021], ["N", 0.1667, 0.3333, 0.4021], ["N", 0.3333, 0.6667, 0.4021], ["N", 0.3333, 0.1667, 0.4021], ["N", 0.5, 0.5, 0.4021], ["N", 0.6667, 0.8333, 0.4021], ["N", 0.5, 0.0, 0.4021], ["N", 0.6667, 0.3333, 0.4021], ["N", 0.8333, 0.6667, 0.4021], ["N", 0.8333, 0.1667, 0.4021], ["Ga", 0.0, 0.5, 0.362], ["Ga", 0.1667, 0.8333, 0.362], ["Ga", 0.0, 0.0, 0.362], ["Ga", 0.1667, 0.3333, 0.362], ["Ga", 0.3333, 0.6667, 0.362], ["Ga", 0.3333, 0.1667, 0.362], ["Ga", 0.5, 0.5, 0.362], ["Ga", 0.6667, 0.8333, 0.362], ["Ga", 0.5, 0.0, 0.362], ["Ga", 0.6667, 0.3333, 0.362], ["Ga", 0.8333, 0.6667, 0.362], ["Ga", 0.8333, 0.1667, 0.362], ["N", 0.1667, 0.6667, 0.3489], ["N", 0.3333, 1.0, 0.3489], ["N", 0.1667, 0.1667, 0.3489], ["N", 0.3333, 0.5, 0.3489], ["N", 0.5, 0.8333, 0.3489], ["N", 0.5, 0.3333, 0.3489], ["N", 0.6667, 0.6667, 0.3489], ["N", 0.8333, 1.0, 0.3489], ["N", 0.6667, 0.1667, 0.3489], ["N", 0.8333, 0.5, 0.3489], ["N", 0.0, 0.8333, 0.3489], ["N", 1.0, 0.3333, 0.3489], ["H", 0.3333, 1.0, 0.328], ["H", 0.1667, 0.1667, 0.328], ["H", 0.3333, 0.5, 0.328], ["H", 0.5, 0.8333, 0.328], ["H", 0.6667, 0.6667, 0.328], ["H", 0.6667, 0.1667, 0.328], ["H", 0.8333, 0.5, 0.328], ["H", 0.0, 0.8333, 0.328], ["H", 1.0, 0.3333, 0.328], ["Ga", 0.9838, 0.4897, 1.0], ["Ga", 0.1701, 0.8294, 0.9997], ["Ga", 0.0211, 0.0138, 0.0024], ["Ga", 0.1763, 0.3386, 0.0022], ["Ga", 0.3357, 0.6642, 0.0032], ["Ga", 0.3521, 0.1739, 0.996], ["Ga", 0.5114, 0.5062, 0.0021], ["Ga", 0.6716, 0.8373, 0.9994], ["Ga", 0.5011, 0.9951, 0.998], ["Ga", 0.695, 0.35, 0.9992], ["Ga", 0.8493, 0.6865, 0.9991], ["Ga", 0.837, 0.1645, 0.9969], ["N", 0.1633, 0.6575, 0.0131], ["N", 0.3379, 0.0022, 0.0111], ["N", 0.1898, 0.1818, 0.0141], ["N", 0.3405, 0.5019, 0.0146], ["N", 0.5032, 0.8326, 0.0137], ["N", 0.5169, 0.3386, 0.0111], ["N", 0.6761, 0.6753, 0.0131], ["N", 0.8428, 0.0035, 0.0123], ["N", 0.6693, 0.1651, 0.0114], ["N", 0.8412, 0.5203, 0.0161], ["N", 0.016, 0.8448, 0.0147], ["N", 0.004, 0.3311, 0.0118], ["Ga", 0.1649, 0.6652, 0.0532], ["Ga", 0.3338, 0.0008, 0.052], ["Ga", 0.1704, 0.1686, 0.0536], ["Ga", 0.3341, 0.5, 0.0543], ["Ga", 0.5013, 0.8342, 0.0534], ["Ga", 0.5021, 0.3328, 0.0522], ["Ga", 0.6693, 0.6687, 0.053], ["Ga", 0.8343, 0.0008, 0.0526], ["Ga", 0.6667, 0.166, 0.052], ["Ga", 0.8338, 0.5026, 0.0543], ["Ga", 0.0014, 0.8335, 0.0537], ["Ga", 0.9997, 0.3326, 0.0528], ["N", 0.0, 0.5, 0.0663], ["N", 0.1667, 0.8333, 0.0663], ["N", 0.0, 0.0, 0.0663], ["N", 0.1667, 0.3333, 0.0663], ["N", 0.3333, 0.6667, 0.0663], ["N", 0.3333, 0.1667, 0.0663], ["N", 0.5, 0.5, 0.0663], ["N", 0.6667, 0.8333, 0.0663], ["N", 0.5, 0.0, 0.0663], ["N", 0.6667, 0.3333, 0.0663], ["N", 0.8333, 0.6667, 0.0663], ["N", 0.8333, 0.1667, 0.0663], ["Ga", 0.0, 0.5, 0.1064], ["Ga", 0.1667, 0.8333, 0.1064], ["Ga", 0.0, 0.0, 0.1064], ["Ga", 0.1667, 0.3333, 0.1064], ["Ga", 0.3333, 0.6667, 0.1064], ["Ga", 0.3333, 0.1667, 0.1064], ["Ga", 0.5, 0.5, 0.1064], ["Ga", 0.6667, 0.8333, 0.1064], ["Ga", 0.5, 0.0, 0.1064], ["Ga", 0.6667, 0.3333, 0.1064], ["Ga", 0.8333, 0.6667, 0.1064], ["Ga", 0.8333, 0.1667, 0.1064], ["N", 0.1667, 0.6667, 0.1195], ["N", 0.3333, 1.0, 0.1195], ["N", 0.1667, 0.1667, 0.1195], ["N", 0.3333, 0.5, 0.1195], ["N", 0.5, 0.8333, 0.1195], ["N", 0.5, 0.3333, 0.1195], ["N", 0.6667, 0.6667, 0.1195], ["N", 0.8333, 1.0, 0.1195], ["N", 0.6667, 0.1667, 0.1195], ["N", 0.8333, 0.5, 0.1195], ["N", 0.0, 0.8333, 0.1195], ["N", 1.0, 0.3333, 0.1195], ["Ga", 0.1667, 0.6667, 0.1596], ["Ga", 0.3333, 1.0, 0.1596], ["Ga", 0.1667, 0.1667, 0.1596], ["Ga", 0.3333, 0.5, 0.1596], ["Ga", 0.5, 0.8333, 0.1596], ["Ga", 0.5, 0.3333, 0.1596], ["Ga", 0.6667, 0.6667, 0.1596], ["Ga", 0.8333, 1.0, 0.1596], ["Ga", 0.6667, 0.1667, 0.1596], ["Ga", 0.8333, 0.5, 0.1596], ["Ga", 0.0, 0.8333, 0.1596], ["Ga", 1.0, 0.3333, 0.1596], ["N", 0.0, 0.5, 0.1727], ["N", 0.1667, 0.8333, 0.1727], ["N", 0.0, 0.0, 0.1727], ["N", 0.1667, 0.3333, 0.1727], ["N", 0.3333, 0.6667, 0.1727], ["N", 0.3333, 0.1667, 0.1727], ["N", 0.5, 0.5, 0.1727], ["N", 0.6667, 0.8333, 0.1727], ["N", 0.5, 0.0, 0.1727], ["N", 0.6667, 0.3333, 0.1727], ["N", 0.8333, 0.6667, 0.1727], ["N", 0.8333, 0.1667, 0.1727], ["Ga", 0.0, 0.5, 0.2128], ["Ga", 0.1667, 0.8333, 0.2128], ["Ga", 0.0, 0.0, 0.2128], ["Ga", 0.1667, 0.3333, 0.2128], ["Ga", 0.3333, 0.6667, 0.2128], ["Ga", 0.3333, 0.1667, 0.2128], ["Ga", 0.5, 0.5, 0.2128], ["Ga", 0.6667, 0.8333, 0.2128], ["Ga", 0.5, 0.0, 0.2128], ["Ga", 0.6667, 0.3333, 0.2128], ["Ga", 0.8333, 0.6667, 0.2128], ["Ga", 0.8333, 0.1667, 0.2128], ["N", 0.1667, 0.6667, 0.226], ["N", 0.3333, 1.0, 0.226], ["N", 0.1667, 0.1667, 0.226], ["N", 0.3333, 0.5, 0.226], ["N", 0.5, 0.8333, 0.226], ["N", 0.5, 0.3333, 0.226], ["N", 0.6667, 0.6667, 0.226], ["N", 0.8333, 1.0, 0.226], ["N", 0.6667, 0.1667, 0.226], ["N", 0.8333, 0.5, 0.226], ["N", 0.0, 0.8333, 0.226], ["N", 1.0, 0.3333, 0.226], ["H", 0.3333, 1.0, 0.2469], ["H", 0.1667, 0.1667, 0.2469], ["H", 0.3333, 0.5, 0.2469], ["H", 0.5, 0.8333, 0.2469], ["H", 0.6667, 0.6667, 0.2469], ["H", 0.6667, 0.1667, 0.2469], ["H", 0.8333, 0.5, 0.2469], ["H", 0.0, 0.8333, 0.2469], ["H", 1.0, 0.3333, 0.2469], ["O", 0.8079, 0.343, 0.9165], ["Si", 0.8311, 0.0754, 0.7136], ["O", 0.9807, 0.8468, 0.8289], ["Si", 0.6942, 0.6118, 0.6407], ["O", 0.3582, 0.4596, 0.7869], ["O", 0.6394, 0.8609, 0.6095], ["Ca", 0.2754, 0.7446, 0.6608], ["Si", 0.4308, 0.1064, 0.7714], ["O", 0.9187, 0.4112, 0.8299], ["O", 0.303, 0.7669, 0.9181], ["N", 0.0518, 0.558, 0.7281], ["O", 0.9663, 0.9046, 0.7452], ["N", 0.013, 0.2801, 0.6393], ["O", 0.712, 0.3207, 0.6092], ["O", 0.3097, 0.668, 0.8697], ["O", 0.2245, 0.3519, 0.9601], ["Si", 0.4215, 0.2702, 0.7247], ["O", 0.5108, 0.763, 0.835], ["N", 0.8138, 0.1458, 0.9572], ["Si", 0.3614, 0.5147, 0.9485], ["N", 0.5184, 0.3219, 0.6978], ["Ca", 0.6674, 0.6691, 0.933], ["Si", 0.1784, 0.523, 0.7146], ["O", 0.615, 0.2286, 0.6597], ["Si", 0.7723, 0.2699, 0.9474], ["N", 0.3886, 0.2011, 0.7956], ["O", 0.6532, 0.0241, 0.8173], ["O", 0.4202, 0.127, 0.8479], ["O", 0.6537, 0.8534, 0.9617], ["O", 0.0875, 0.7727, 0.7646], ["O", 0.756, 0.9116, 0.7072], ["O", 0.8653, 0.9338, 0.9336], ["O", 0.1897, 0.2124, 0.7655], ["O", 0.857, 0.2519, 0.7834], ["O", 0.4337, 0.3764, 0.8403], ["Si", 0.3431, 0.0376, 0.8762], ["O", 0.8369, 0.161, 0.6857], ["Ca", 0.2879, 0.1501, 0.6681], ["Si", 0.879, 0.1501, 0.6544], ["Si", 0.2055, 0.1921, 0.9493], ["N", 0.3583, 0.4153, 0.6057], ["Si", 0.7469, 0.2167, 0.7588], ["O", 0.2049, 0.0582, 0.8753], ["Si", 0.8268, 0.7661, 0.8157], ["N", 0.8449, 0.6279, 0.7334], ["Si", 0.3635, 0.8049, 0.7874], ["N", 0.5404, 0.5995, 0.6485], ["O", 0.0673, 0.9038, 0.9197], ["Si", 0.8725, 0.4982, 0.7238], ["Si", 0.4803, 0.273, 0.8285], ["O", 0.8493, 0.993, 0.6503], ["O", 0.4465, 0.921, 0.9627], ["N", 0.2399, 0.8138, 0.6103], ["N", 0.8847, 0.7393, 0.9622], ["O", 0.0564, 0.6388, 0.8932], ["Si", 0.5934, 0.9393, 0.6304], ["O", 0.7899, 0.5786, 0.9125], ["O", 0.317, 0.6575, 0.7028], ["Si", 0.3171, 0.7849, 0.9505], ["Si", 0.617, 0.8647, 0.8106], ["Ca", 0.8926, 0.7061, 0.8719], ["O", 0.7477, 0.1102, 0.7368], ["N", 0.3618, 0.201, 0.955], ["O", 0.734, 0.1116, 0.6348], ["Ca", 0.6974, 0.47, 0.7781], ["O", 0.9872, 0.9409, 0.6126], ["O", 0.7115, 0.9883, 0.9102], ["Si", 0.9329, 0.7594, 0.7568], ["Si", 0.7291, 0.4211, 0.9025], ["O", 0.5154, 0.8611, 0.6572], ["Si", 0.2198, 0.7255, 0.8886], ["Ca", 0.5163, 0.5836, 0.8612], ["Si", 0.347, 0.3109, 0.7778], ["O", 0.409, 0.083, 0.9068], ["O", 0.3217, 0.1115, 0.614], ["N", 0.0798, 0.0475, 0.9658], ["Ca", 0.5486, 0.7359, 0.689], ["O", 0.8105, 0.4234, 0.6945], ["Si", 0.1483, 0.3884, 0.6578], ["O", 0.2604, 0.5413, 0.6423], ["Si", 0.3915, 0.8102, 0.8504], ["Si", 0.977, 0.8968, 0.9481], ["Si", 0.6588, 0.3685, 0.6792], ["Si", 0.3315, 0.9746, 0.6246], ["Si", 0.6716, 0.0523, 0.8503], ["O", 0.727, 0.6005, 0.6085], ["N", 0.5125, 0.0309, 0.615], ["O", 0.7317, 0.2102, 0.8588], ["N", 0.252, 0.6529, 0.7708], ["Si", 0.6407, 0.1936, 0.6296], ["O", 0.3875, 0.1237, 0.7406], ["O", 0.5991, 0.1974, 0.9495], ["O", 0.9707, 0.5243, 0.782], ["O", 0.7039, 0.4894, 0.6566], ["O", 0.7085, 0.7607, 0.8884], ["N", 0.2714, 0.8666, 0.867], ["Si", 0.7556, 0.9872, 0.9424], ["O", 0.7781, 0.3645, 0.7452], ["O", 0.3182, 0.6345, 0.9622], ["Ca", 0.9738, 0.6134, 0.9377], ["O", 0.7544, 0.8567, 0.8052], ["O", 0.8298, 0.7566, 0.653], ["Si", 0.2366, 0.4873, 0.7739], ["O", 0.7247, 0.647, 0.8363], ["O", 0.9955, 0.1504, 0.7237], ["O", 0.5174, 0.8252, 0.7833], ["N", 0.6492, 0.3398, 0.8194], ["O", 0.7656, 0.4455, 0.8698], ["O", 0.3208, 0.9682, 0.6572], ["O", 0.953, 0.9935, 0.8843], ["O", 0.3501, 0.9412, 0.7787], ["O", 0.4057, 0.5405, 0.9177], ["Si", 0.9429, 0.9202, 0.6442], ["O", 0.4661, 0.3736, 0.7524], ["Si", 0.0926, 0.6311, 0.7605], ["Si", 0.477, 0.2025, 0.9313], ["O", 0.5946, 0.1598, 0.7716], ["O", 0.5645, 0.3414, 0.9114], ["Si", 0.7617, 0.3522, 0.8431], ["O", 0.8389, 0.701, 0.7855], ["N", 0.1974, 0.423, 0.7405], ["O", 0.1731, 0.7698, 0.963], ["O", 0.5199, 0.956, 0.8637], ["O", 0.1143, 0.4078, 0.7969], ["O", 0.1091, 0.4192, 0.6882], ["Si", 0.3819, 0.4864, 0.6375], ["Ca", 0.9158, 0.8404, 0.7028], ["Ca", 0.2032, 0.9426, 0.8226], ["O", 0.3184, 0.8026, 0.8195], ["N", 0.8429, 0.4053, 0.97], ["O", 0.1617, 0.1796, 0.9172], ["Si", 0.963, 0.3945, 0.7994], ["O", 0.7687, 0.9899, 0.8587], ["O", 0.2784, 0.3511, 0.6588], ["Si", 0.0965, 0.0364, 0.8994], ["Si", 0.1499, 0.2489, 0.7353], ["Si", 0.7834, 0.9283, 0.8878], ["O", 0.497, 0.536, 0.9656], ["O", 0.062, 0.9739, 0.6672], ["O", 0.2615, 0.2354, 0.7148]]}, "structure_after_r2scan": {"lattice_angstrom": [[9.567, 5.524, 0.0], [-9.567, 5.524, 0.0], [0.0, 0.0, 48.809]], "sites_fractional": [["Ga", 0.9964, 0.4983, 0.5692], ["Ga", 0.1649, 0.8273, 0.577], ["Ga", 0.9991, 0.9919, 0.5775], ["Ga", 0.1978, 0.3464, 0.5796], ["Ga", 0.3284, 0.6728, 0.5706], ["Ga", 0.3305, 0.164, 0.5778], ["Ga", 0.4957, 0.4998, 0.5791], ["Ga", 0.6583, 0.8338, 0.5738], ["Ga", 0.4939, 0.0026, 0.5742], ["Ga", 0.6663, 0.3331, 0.5743], ["Ga", 0.8164, 0.6632, 0.5769], ["Ga", 0.8364, 0.1679, 0.5703], ["N", 0.1591, 0.6625, 0.5597], ["N", 0.3295, 0.001, 0.5609], ["N", 0.1636, 0.1654, 0.5643], ["N", 0.3344, 0.5116, 0.5595], ["N", 0.4946, 0.8389, 0.5605], ["N", 0.4988, 0.3324, 0.5633], ["N", 0.657, 0.6687, 0.5612], ["N", 0.8344, 0.9992, 0.5628], ["N", 0.6681, 0.1653, 0.5608], ["N", 0.8306, 0.5017, 0.5621], ["N", 0.994, 0.8239, 0.563], ["N", 0.0087, 0.3348, 0.5646], ["Ga", 0.167, 0.6681, 0.5202], ["Ga", 0.3325, 0.0007, 0.5219], ["Ga", 0.1666, 0.1663, 0.5234], ["Ga", 0.3341, 0.501, 0.5211], ["Ga", 0.4996, 0.8344, 0.5208], ["Ga", 0.4983, 0.333, 0.5229], ["Ga", 0.6641, 0.6656, 0.5219], ["Ga", 0.8343, 0.9983, 0.5217], ["Ga", 0.6653, 0.166, 0.521], ["Ga", 0.8315, 0.5011, 0.5213], ["Ga", 0.9993, 0.8314, 0.5229], ["Ga", 0.0038, 0.3337, 0.5217], ["N", 0.0, 0.5, 0.5085], ["N", 0.1667, 0.8333, 0.5085], ["N", 0.0, 0.0, 0.5085], ["N", 0.1667, 0.3333, 0.5085], ["N", 0.3333, 0.6667, 0.5085], ["N", 0.3333, 0.1667, 0.5085], ["N", 0.5, 0.5, 0.5085], ["N", 0.6667, 0.8333, 0.5085], ["N", 0.5, 0.0, 0.5085], ["N", 0.6667, 0.3333, 0.5085], ["N", 0.8333, 0.6667, 0.5085], ["N", 0.8333, 0.1667, 0.5085], ["Ga", 0.0, 0.5, 0.4684], ["Ga", 0.1667, 0.8333, 0.4684], ["Ga", 0.0, 0.0, 0.4684], ["Ga", 0.1667, 0.3333, 0.4684], ["Ga", 0.3333, 0.6667, 0.4684], ["Ga", 0.3333, 0.1667, 0.4684], ["Ga", 0.5, 0.5, 0.4684], ["Ga", 0.6667, 0.8333, 0.4684], ["Ga", 0.5, 0.0, 0.4684], ["Ga", 0.6667, 0.3333, 0.4684], ["Ga", 0.8333, 0.6667, 0.4684], ["Ga", 0.8333, 0.1667, 0.4684], ["N", 0.1667, 0.6667, 0.4553], ["N", 0.3333, 1.0, 0.4553], ["N", 0.1667, 0.1667, 0.4553], ["N", 0.3333, 0.5, 0.4553], ["N", 0.5, 0.8333, 0.4553], ["N", 0.5, 0.3333, 0.4553], ["N", 0.6667, 0.6667, 0.4553], ["N", 0.8333, 1.0, 0.4553], ["N", 0.6667, 0.1667, 0.4553], ["N", 0.8333, 0.5, 0.4553], ["N", 0.0, 0.8333, 0.4553], ["N", 1.0, 0.3333, 0.4553], ["Ga", 0.1667, 0.6667, 0.4152], ["Ga", 0.3333, 1.0, 0.4152], ["Ga", 0.1667, 0.1667, 0.4152], ["Ga", 0.3333, 0.5, 0.4152], ["Ga", 0.5, 0.8333, 0.4152], ["Ga", 0.5, 0.3333, 0.4152], ["Ga", 0.6667, 0.6667, 0.4152], ["Ga", 0.8333, 1.0, 0.4152], ["Ga", 0.6667, 0.1667, 0.4152], ["Ga", 0.8333, 0.5, 0.4152], ["Ga", 0.0, 0.8333, 0.4152], ["Ga", 1.0, 0.3333, 0.4152], ["N", 0.0, 0.5, 0.4021], ["N", 0.1667, 0.8333, 0.4021], ["N", 0.0, 0.0, 0.4021], ["N", 0.1667, 0.3333, 0.4021], ["N", 0.3333, 0.6667, 0.4021], ["N", 0.3333, 0.1667, 0.4021], ["N", 0.5, 0.5, 0.4021], ["N", 0.6667, 0.8333, 0.4021], ["N", 0.5, 0.0, 0.4021], ["N", 0.6667, 0.3333, 0.4021], ["N", 0.8333, 0.6667, 0.4021], ["N", 0.8333, 0.1667, 0.4021], ["Ga", 0.0, 0.5, 0.362], ["Ga", 0.1667, 0.8333, 0.362], ["Ga", 0.0, 0.0, 0.362], ["Ga", 0.1667, 0.3333, 0.362], ["Ga", 0.3333, 0.6667, 0.362], ["Ga", 0.3333, 0.1667, 0.362], ["Ga", 0.5, 0.5, 0.362], ["Ga", 0.6667, 0.8333, 0.362], ["Ga", 0.5, 0.0, 0.362], ["Ga", 0.6667, 0.3333, 0.362], ["Ga", 0.8333, 0.6667, 0.362], ["Ga", 0.8333, 0.1667, 0.362], ["N", 0.1667, 0.6667, 0.3489], ["N", 0.3333, 1.0, 0.3489], ["N", 0.1667, 0.1667, 0.3489], ["N", 0.3333, 0.5, 0.3489], ["N", 0.5, 0.8333, 0.3489], ["N", 0.5, 0.3333, 0.3489], ["N", 0.6667, 0.6667, 0.3489], ["N", 0.8333, 1.0, 0.3489], ["N", 0.6667, 0.1667, 0.3489], ["N", 0.8333, 0.5, 0.3489], ["N", 0.0, 0.8333, 0.3489], ["N", 1.0, 0.3333, 0.3489], ["H", 0.3333, 1.0, 0.328], ["H", 0.1667, 0.1667, 0.328], ["H", 0.3333, 0.5, 0.328], ["H", 0.5, 0.8333, 0.328], ["H", 0.6667, 0.6667, 0.328], ["H", 0.6667, 0.1667, 0.328], ["H", 0.8333, 0.5, 0.328], ["H", 0.0, 0.8333, 0.328], ["H", 1.0, 0.3333, 0.328], ["Ga", 0.9783, 0.4848, 0.9995], ["Ga", 0.164, 0.8239, 0.9996], ["Ga", 0.0154, 0.008, 0.0022], ["Ga", 0.1713, 0.3334, 0.002], ["Ga", 0.3308, 0.6599, 0.0029], ["Ga", 0.347, 0.1691, 0.9959], ["Ga", 0.5057, 0.5017, 0.002], ["Ga", 0.6658, 0.8325, 0.9997], ["Ga", 0.4936, 0.9884, 0.9975], ["Ga", 0.6891, 0.3443, 0.9992], ["Ga", 0.8426, 0.681, 0.9989], ["Ga", 0.8304, 0.1589, 0.9968], ["N", 0.1593, 0.6533, 0.0131], ["N", 0.3324, 0.9974, 0.0111], ["N", 0.1847, 0.1766, 0.0139], ["N", 0.3351, 0.4976, 0.0145], ["N", 0.4978, 0.8284, 0.0137], ["N", 0.5117, 0.3344, 0.011], ["N", 0.6704, 0.6705, 0.0132], ["N", 0.8379, 0.999, 0.0123], ["N", 0.6631, 0.1595, 0.0114], ["N", 0.8367, 0.5152, 0.0159], ["N", 0.0103, 0.8392, 0.0145], ["N", 0.9989, 0.3264, 0.0116], ["Ga", 0.1644, 0.6647, 0.053], ["Ga", 0.3331, 0.0001, 0.0519], ["Ga", 0.17, 0.168, 0.0534], ["Ga", 0.3335, 0.4997, 0.0541], ["Ga", 0.5004, 0.8338, 0.0533], ["Ga", 0.5017, 0.3323, 0.0521], ["Ga", 0.6686, 0.6681, 0.053], ["Ga", 0.8336, 0.0003, 0.0525], ["Ga", 0.6656, 0.165, 0.0519], ["Ga", 0.8335, 0.5025, 0.0541], ["Ga", 0.0009, 0.8329, 0.0535], ["Ga", 0.9991, 0.3322, 0.0526], ["N", 0.0, 0.5, 0.0663], ["N", 0.1667, 0.8333, 0.0663], ["N", 0.0, 0.0, 0.0663], ["N", 0.1667, 0.3333, 0.0663], ["N", 0.3333, 0.6667, 0.0663], ["N", 0.3333, 0.1667, 0.0663], ["N", 0.5, 0.5, 0.0663], ["N", 0.6667, 0.8333, 0.0663], ["N", 0.5, 0.0, 0.0663], ["N", 0.6667, 0.3333, 0.0663], ["N", 0.8333, 0.6667, 0.0663], ["N", 0.8333, 0.1667, 0.0663], ["Ga", 0.0, 0.5, 0.1064], ["Ga", 0.1667, 0.8333, 0.1064], ["Ga", 0.0, 0.0, 0.1064], ["Ga", 0.1667, 0.3333, 0.1064], ["Ga", 0.3333, 0.6667, 0.1064], ["Ga", 0.3333, 0.1667, 0.1064], ["Ga", 0.5, 0.5, 0.1064], ["Ga", 0.6667, 0.8333, 0.1064], ["Ga", 0.5, 0.0, 0.1064], ["Ga", 0.6667, 0.3333, 0.1064], ["Ga", 0.8333, 0.6667, 0.1064], ["Ga", 0.8333, 0.1667, 0.1064], ["N", 0.1667, 0.6667, 0.1195], ["N", 0.3333, 1.0, 0.1195], ["N", 0.1667, 0.1667, 0.1195], ["N", 0.3333, 0.5, 0.1195], ["N", 0.5, 0.8333, 0.1195], ["N", 0.5, 0.3333, 0.1195], ["N", 0.6667, 0.6667, 0.1195], ["N", 0.8333, 1.0, 0.1195], ["N", 0.6667, 0.1667, 0.1195], ["N", 0.8333, 0.5, 0.1195], ["N", 0.0, 0.8333, 0.1195], ["N", 1.0, 0.3333, 0.1195], ["Ga", 0.1667, 0.6667, 0.1596], ["Ga", 0.3333, 1.0, 0.1596], ["Ga", 0.1667, 0.1667, 0.1596], ["Ga", 0.3333, 0.5, 0.1596], ["Ga", 0.5, 0.8333, 0.1596], ["Ga", 0.5, 0.3333, 0.1596], ["Ga", 0.6667, 0.6667, 0.1596], ["Ga", 0.8333, 1.0, 0.1596], ["Ga", 0.6667, 0.1667, 0.1596], ["Ga", 0.8333, 0.5, 0.1596], ["Ga", 0.0, 0.8333, 0.1596], ["Ga", 1.0, 0.3333, 0.1596], ["N", 0.0, 0.5, 0.1727], ["N", 0.1667, 0.8333, 0.1727], ["N", 0.0, 0.0, 0.1727], ["N", 0.1667, 0.3333, 0.1727], ["N", 0.3333, 0.6667, 0.1727], ["N", 0.3333, 0.1667, 0.1727], ["N", 0.5, 0.5, 0.1727], ["N", 0.6667, 0.8333, 0.1727], ["N", 0.5, 0.0, 0.1727], ["N", 0.6667, 0.3333, 0.1727], ["N", 0.8333, 0.6667, 0.1727], ["N", 0.8333, 0.1667, 0.1727], ["Ga", 0.0, 0.5, 0.2128], ["Ga", 0.1667, 0.8333, 0.2128], ["Ga", 0.0, 0.0, 0.2128], ["Ga", 0.1667, 0.3333, 0.2128], ["Ga", 0.3333, 0.6667, 0.2128], ["Ga", 0.3333, 0.1667, 0.2128], ["Ga", 0.5, 0.5, 0.2128], ["Ga", 0.6667, 0.8333, 0.2128], ["Ga", 0.5, 0.0, 0.2128], ["Ga", 0.6667, 0.3333, 0.2128], ["Ga", 0.8333, 0.6667, 0.2128], ["Ga", 0.8333, 0.1667, 0.2128], ["N", 0.1667, 0.6667, 0.226], ["N", 0.3333, 1.0, 0.226], ["N", 0.1667, 0.1667, 0.226], ["N", 0.3333, 0.5, 0.226], ["N", 0.5, 0.8333, 0.226], ["N", 0.5, 0.3333, 0.226], ["N", 0.6667, 0.6667, 0.226], ["N", 0.8333, 1.0, 0.226], ["N", 0.6667, 0.1667, 0.226], ["N", 0.8333, 0.5, 0.226], ["N", 0.0, 0.8333, 0.226], ["N", 1.0, 0.3333, 0.226], ["H", 0.3333, 1.0, 0.2469], ["H", 0.1667, 0.1667, 0.2469], ["H", 0.3333, 0.5, 0.2469], ["H", 0.5, 0.8333, 0.2469], ["H", 0.6667, 0.6667, 0.2469], ["H", 0.6667, 0.1667, 0.2469], ["H", 0.8333, 0.5, 0.2469], ["H", 0.0, 0.8333, 0.2469], ["H", 1.0, 0.3333, 0.2469], ["O", 0.7944, 0.3314, 0.9163], ["Si", 0.8098, 0.0582, 0.7127], ["O", 0.9499, 0.824, 0.8296], ["Si", 0.672, 0.5976, 0.6407], ["O", 0.3331, 0.4397, 0.7863], ["O", 0.6223, 0.8462, 0.6096], ["Ca", 0.256, 0.7367, 0.6611], ["Si", 0.4042, 0.0855, 0.7707], ["O", 0.8888, 0.3711, 0.8297], ["O", 0.2781, 0.7478, 0.9179], ["N", 0.0262, 0.5413, 0.7285], ["O", 0.9378, 0.8843, 0.7469], ["N", 0.9965, 0.2684, 0.6388], ["O", 0.7055, 0.3116, 0.6096], ["O", 0.2765, 0.6445, 0.8694], ["O", 0.2167, 0.3425, 0.9602], ["Si", 0.397, 0.2505, 0.7241], ["O", 0.4797, 0.739, 0.8353], ["N", 0.8014, 0.1375, 0.9574], ["Si", 0.3514, 0.5048, 0.9483], ["N", 0.4932, 0.2997, 0.6968], ["Ca", 0.6546, 0.6617, 0.9324], ["Si", 0.1535, 0.5089, 0.7146], ["O", 0.6032, 0.2142, 0.6597], ["Si", 0.7597, 0.2608, 0.9473], ["N", 0.364, 0.1812, 0.7949], ["O", 0.6171, 0.0005, 0.8181], ["O", 0.3951, 0.1043, 0.8473], ["O", 0.64, 0.8457, 0.9623], ["O", 0.0544, 0.748, 0.7671], ["O", 0.7373, 0.8946, 0.7061], ["O", 0.852, 0.9288, 0.9346], ["O", 0.1655, 0.1941, 0.7646], ["O", 0.8289, 0.2245, 0.7817], ["O", 0.4062, 0.353, 0.8401], ["Si", 0.3171, 0.0179, 0.8758], ["O", 0.8187, 0.1446, 0.6848], ["Ca", 0.2698, 0.1402, 0.6678], ["Si", 0.8648, 0.1354, 0.6538], ["Si", 0.1973, 0.182, 0.949], ["N", 0.3506, 0.4097, 0.6062], ["Si", 0.719, 0.1939, 0.7573], ["O", 0.1815, 0.0429, 0.8744], ["Si", 0.7952, 0.7442, 0.8166], ["N", 0.8184, 0.6075, 0.7347], ["Si", 0.3353, 0.784, 0.7873], ["N", 0.5231, 0.5936, 0.6494], ["O", 0.0448, 0.8931, 0.9184], ["Si", 0.8475, 0.4811, 0.7238], ["Si", 0.4552, 0.2518, 0.8281], ["O", 0.8375, 0.9793, 0.6495], ["O", 0.4275, 0.907, 0.9627], ["N", 0.2277, 0.8065, 0.6107], ["N", 0.8714, 0.731, 0.9619], ["O", 0.0296, 0.6192, 0.8937], ["Si", 0.5773, 0.9267, 0.6303], ["O", 0.7662, 0.5595, 0.9124], ["O", 0.2918, 0.6452, 0.7029], ["Si", 0.299, 0.7707, 0.9501], ["Si", 0.586, 0.8426, 0.8111], ["Ca", 0.8688, 0.6862, 0.8717], ["O", 0.7195, 0.0881, 0.7351], ["N", 0.3535, 0.1917, 0.9551], ["O", 0.7203, 0.0969, 0.6342], ["Ca", 0.6731, 0.4455, 0.7779], ["O", 0.9741, 0.9249, 0.6125], ["O", 0.6913, 0.9751, 0.9108], ["Si", 0.9023, 0.7379, 0.7584], ["Si", 0.7124, 0.4042, 0.9016], ["O", 0.4968, 0.8507, 0.657], ["Si", 0.1922, 0.7061, 0.8885], ["Ca", 0.4883, 0.5594, 0.8613], ["Si", 0.3222, 0.2911, 0.7772], ["O", 0.3815, 0.0617, 0.9069], ["O", 0.3111, 0.1054, 0.6141], ["N", 0.0711, 0.0377, 0.9655], ["Ca", 0.5256, 0.7257, 0.6899], ["O", 0.7897, 0.4151, 0.6937], ["Si", 0.1302, 0.3789, 0.6575], ["O", 0.2426, 0.532, 0.6419], ["Si", 0.3609, 0.7868, 0.8504], ["Si", 0.9629, 0.8885, 0.9478], ["Si", 0.6368, 0.3524, 0.6788], ["Si", 0.3202, 0.9678, 0.6247], ["Si", 0.6377, 0.0292, 0.8509], ["O", 0.6977, 0.5847, 0.6075], ["N", 0.5005, 0.0227, 0.6148], ["O", 0.6907, 0.1854, 0.8601], ["N", 0.2223, 0.6304, 0.7714], ["Si", 0.6305, 0.1829, 0.6296], ["O", 0.3611, 0.1033, 0.7398], ["O", 0.5859, 0.1843, 0.9488], ["O", 0.9393, 0.4963, 0.7826], ["O", 0.6747, 0.469, 0.6553], ["O", 0.7014, 0.755, 0.8888], ["N", 0.2413, 0.846, 0.867], ["Si", 0.7401, 0.9784, 0.9426], ["O", 0.7513, 0.342, 0.7439], ["O", 0.306, 0.6233, 0.962], ["Ca", 0.9545, 0.6018, 0.9374], ["O", 0.7257, 0.8378, 0.8064], ["O", 0.8142, 0.7385, 0.652], ["Si", 0.21, 0.466, 0.7736], ["O", 0.6942, 0.6261, 0.8374], ["O", 0.9727, 0.1323, 0.7232], ["O", 0.4889, 0.8024, 0.7834], ["N", 0.6241, 0.3188, 0.8194], ["O", 0.7522, 0.4307, 0.869], ["O", 0.3091, 0.9625, 0.6572], ["O", 0.9371, 0.0051, 0.8853], ["O", 0.3236, 0.9198, 0.7776], ["O", 0.3966, 0.5304, 0.9176], ["Si", 0.9282, 0.903, 0.6442], ["O", 0.4413, 0.3541, 0.7516], ["Si", 0.0619, 0.6082, 0.7616], ["Si", 0.4613, 0.1849, 0.9304], ["O", 0.568, 0.1379, 0.7708], ["O", 0.5467, 0.318, 0.9093], ["Si", 0.735, 0.3277, 0.8429], ["O", 0.8043, 0.6773, 0.7864], ["N", 0.1733, 0.406, 0.7397], ["O", 0.1559, 0.756, 0.9632], ["O", 0.4893, 0.9281, 0.8651], ["O", 0.0866, 0.3806, 0.796], ["O", 0.0868, 0.4077, 0.6876], ["Si", 0.3657, 0.4789, 0.638], ["Ca", 0.8981, 0.8255, 0.7043], ["Ca", 0.1726, 0.9214, 0.8226], ["O", 0.2912, 0.7845, 0.8194], ["N", 0.8323, 0.3973, 0.9698], ["O", 0.1561, 0.1721, 0.917], ["Si", 0.9338, 0.3637, 0.7988], ["O", 0.7422, 0.9746, 0.8586], ["O", 0.2608, 0.3427, 0.6589], ["Si", 0.0784, 0.0298, 0.8988], ["Si", 0.1275, 0.2327, 0.7345], ["Si", 0.7662, 0.9213, 0.8877], ["O", 0.4875, 0.5288, 0.9656], ["O", 0.0454, 0.955, 0.6674], ["O", 0.2379, 0.2181, 0.7139]]}, "definitions": "The barrier for holes is the channel's valence edge less the insulator's, and that for electrons is the insulator's conduction edge less the channel's. By our own rule, the glass's valence edge passes over one filled level for every 20 anions, which in oxides usually puts it 0.2 to 0.7 eV under the highest, and with nitrogen can put it further. Its conduction edge passes over up to as many empty levels that are spread over fewer than ten atoms.", "run_times": ["r²SCAN and HSE06 on the channel's crystal (4 atoms): 11 s on 16 vCPUs (Intel Xeon).", "melt, quench and vibrations of the glass with PET-MAD, 6 runs (119 atoms): 2,065 to 2,385 s each on 4 vCPUs (AMD EPYC).", "r²SCAN relaxation of the glass in the DFT code, 6 runs (119 atoms): 214 to 523 s each on 16 vCPUs (Intel Xeon).", "levels of the glass in the DFT code, once with HSE06 and twice with dielectric-dependent PBE0, 6 runs (119 atoms): 252 to 469 s each on 16 vCPUs (Intel Xeon).", "melt and quench of the insulator on the channel with PET-MAD, 10 runs (308 atoms): 1,116 to 2,116 s each on 16 vCPUs (AMD EPYC, Intel Xeon).", "r²SCAN relaxation of the stack in the DFT code, 10 runs (398 atoms): 508 to 1,209 s each on 16 vCPUs (Intel Xeon)."]}